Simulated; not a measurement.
{"fragment": "NH2NH", "formula": "H3N2", "covered_by": "Cl*, 4 in the cell, or 4.0 a nm²", "face": "Rh(111)", "about": "Part of a network of reactions for the thermal atomic layer deposition of Rh on itself. The slab was cut from the crystal at rev-vdW-DF2's lattice (a = 3.811 Å), and is 6.6 Å thick, with its lowest 50% of atoms held. In rev-vdW-DF2's tests of this slab with Cl, CO and an adatom, a finer k-mesh than the energies' moved an energy of adsorption by up to 0.01 eV (0.6%), a wider cell (where the site was the same) by 0.04 eV (2.1%), and more held layers by 0.06 eV (3.0%), where the percentages are of those energies' mean size. The clean slab has no moment in rev-vdW-DF2, but r²SCAN+rVV10 has a magnetic state that is 3 meV an atom lower, which isn't used.", "method": "Plane-wave PAW DFT in our DFT code. rev-vdW-DF2 made the structures and vibrations, from starts that learned potentials proposed, and r²SCAN+rVV10, optB88-vdW and RPBE are single points on those structures. optB88-vdW is close kin to rev-vdW-DF2, so their agreement shows little. RPBE has no dispersion, so it binds large fragments too weakly, to the slab and to each other. A star marks what is adsorbed. Energies are electronic, with no zero-point energy unless they say so. PET-MAD ran with D3 dispersion. The slab is Rh64, with its lowest 32 atoms held, in a cell of 1.01 nm² by 22.5 Å, with a dipole correction. Its k-mesh is 2×2 shifted for structures and 3×3 shifted for energies, which are extrapolated from a Gaussian smearing of 0.2 eV. Each energy had a search for lower electronic states. rev-vdW-DF2's also tested for a magnet, and the other methods have spin only where it found one. In a bond or a structure the slab's atoms are marked (s) and the layer's (l), and z is from the slab's highest atom under the layer alone. Atoms count as bonded within 1.22 times the sum of their covalent radii plus 0.1 Å, and hollows of different stacking aren't told apart. Wavenumbers are with the slab held still, so by the reduced mass the stretch of a bond to one of its atoms is too low, by up to about half where that atom is much the lighter. The layer is held still too, so the stretch of a heavy atom's bond to one of its light atoms can be several times too low. The layer's copies are spectators, and whatever the equation names is added to them. Every structure has that same count, which stay whole on the slab but are arranged anew, and its energy is taken against the layer alone, as its own search arranged it, which needn't be the lowest way. What is added can squeeze the spectators into the rest of a small cell, which can cost more than on a wide face at this coverage. Only a metal atom that is added, bare or in a complex, may bond to spectators, and not if one of its ligands is their like. Any other bond to one counts as another species, and so as another step. Whether such a layer would form, or last at a process's temperature, isn't tested here.", "the_layer_alone_in_rev-vdW-DF2": {"copies_by_their_bonds": {"Cl to 3 Rh": 4}}, "known_errors": ["Against 9 binding energies of H, O and small molecules on Ru, Rh and Ir, derived from measurements, the mean absolute error was 0.33 eV (29% of the mean size) in rev-vdW-DF2, 0.49 (43%) in r²SCAN+rVV10, 0.33 (29%) in optB88-vdW and 0.29 (25%) in RPBE. In rev-vdW-DF2, all of them were too strong. RPBE's error is mostly that of NH₃ and two alkanes, which it binds too weakly or not at all. In rev-vdW-DF2, 7 differences between them of over 0.2 eV (0.61 on average) were 25% off, and 100% had the right sign. So rev-vdW-DF2 missed our pass mark (0.2 eV and 25%, with differences under 50% off and 85% right in sign). Trends between faces are barely tested. No measured case had a halogen, a precursor or a large ligand, or was on Mo or a compound.", "That check is of clean faces. Among spectators only two values were checked, water's binding among O on Ru and CO's barrier to burning among O on Rh (with 0.44 of a layer, against the measured 0.5), and the mean absolute error was 0.18 eV (20% of the mean size) in rev-vdW-DF2, 0.33 (37%) in r²SCAN+rVV10, 0.18 (21%) in optB88-vdW and 0.27 (30%) in RPBE. These are too few for a pass.", "A lower arrangement may exist. A fragment that is no step's reactant has seldom had such a start.", "Of 161 random states and tops on covered faces, a search twice as long from another seed found one lower by over 0.1 eV for 29 (18%), by 1.12 eV at most, and only a higher one for 25. It found one for 1 of the 2 that had none.", "In 14 random cases with no spin in the narrower cells, VASP's r²SCAN+rVV10 gave the saddles' heights over their two ends within 0.008 eV of this program's on average (1.0% of their mean size), and 0.04 eV at worst."], "search": "The learned potential PET-MAD relaxed 72 starts, and then 32 changes to the lowest. Another learned potential relaxed the lowest again. DFT relaxed 4 of the proposed structures.", "reaction": "2 NH3(g) → NH2NH* + 1.5 H2(g)", "its_energy_eV": {"covered": {"rev-vdW-DF2": 0.64, "r²SCAN+rVV10": 0.62, "optB88-vdW": 0.6, "RPBE": 1.7, "range": "1.10 eV, 124% of their mean size (0.04 eV without RPBE)", "signs": "agree"}, "clean": {"rev-vdW-DF2": 0.45, "r²SCAN+rVV10": 0.42, "optB88-vdW": 0.47, "RPBE": 1.5}}, "rise_from_the_clean_face_eV": {"rev-vdW-DF2": 0.19, "r²SCAN+rVV10": 0.2, "optB88-vdW": 0.12, "RPBE": 0.2, "range": "0.08 eV, 45% of their mean size (0.08 eV without RPBE)", "signs": "agree"}, "in_rev-vdW-DF2": {"bonded": "N to 2 Rh; N to 1 Rh", "bonded_on_the_clean_face": "N to 2 Rh; N to 1 Rh", "bonds_to_the_slab_Å": {"N1–Rh(s)": [2.07, 2.08], "N3–Rh(s)": [2.12]}, "own_bonds_Å": {"N1–H2": 1.03, "N1–N3": 1.44, "N3–H4": 1.03, "N3–H5": 1.03}, "bader_charge_e": -0.1, "bader_charges_e": {"N1": -0.63, "H2": 0.38, "N3": -0.66, "H4": 0.4, "H5": 0.4}, "work_function_eV": {"the_layer_alone": 5.21, "with_it": 4.65}, "wavenumbers_cm-1": "201 228 348 389 482 636 672 903 1049 1203 1278 1535 3243 3320 3338", "to_the_nearest_spectators_Å": ["H5–Cl(l) 2.71", "H4–Cl(l) 2.73", "H2–Cl(l) 3.53"], "structure_Å": "N1 0.00 0.00 1.60; H2 -0.54 -0.32 2.41; N3 1.20 0.69 1.98; H4 0.98 1.55 2.51; H5 1.84 0.07 2.51; Rh(s) 0.43 -1.27 0.01; Rh(s) -0.88 1.00 0.01; Rh(s) 1.85 1.06 -0.01; Cl(l) 2.64 -2.48 2.03; Cl(l) -0.82 3.55 2.03; Cl(l) -3.56 -2.06 1.86"}, "run_times": ["a search for a fragment's layers with the learned potential PET-MAD (80 atoms): 1,320 s on 16 vCPUs (AMD EPYC).", "anneals by molecular dynamics, and relaxations with a learned potential, and not DFT (68 atoms): 90 s on one shared H100.", "relaxations with a learned potential, and not DFT, 2 runs (68 to 73 atoms): 1 s each on one shared H100.", "rev-vdW-DF2 relaxation of a slab in our DFT code, 8 runs (68 to 73 atoms): 31 to 130 s each on 16 vCPUs (AMD EPYC, Intel Xeon).", "rev-vdW-DF2 single point on a slab in our DFT code, with a search for lower electronic states, 3 runs (68 to 73 atoms): 21 to 1,063 s each on 16 vCPUs (AMD EPYC, Intel Xeon).", "a search for a fragment's poses with the learned potential PET-MAD (69 atoms): 74 s on 16 vCPUs (AMD EPYC).", "a search for a fragment's poses among spectators with the learned potential PET-MAD (73 atoms): 294 s on 16 vCPUs (AMD EPYC).", "r²SCAN+rVV10 single point on a slab in our DFT code, with a search for lower electronic states, 2 runs (68 to 73 atoms): 103 to 270 s each on 16 vCPUs (AMD EPYC, Intel Xeon).", "optB88-vdW single point on a slab in our DFT code, with a search for lower electronic states, 2 runs (68 to 73 atoms): 36 to 91 s each on 16 vCPUs (AMD EPYC, Intel Xeon).", "RPBE single point on a slab in our DFT code, with a search for lower electronic states, 2 runs (68 to 73 atoms): 30 to 138 s each on 16 vCPUs (AMD EPYC, Intel Xeon).", "rev-vdW-DF2 force constants of an adsorbate by finite differences in our DFT code (73 atoms): 496 s on 16 vCPUs (AMD EPYC)."]}